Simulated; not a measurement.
{"formula": "Na2SrPuBr8", "space_group": "P2/m", "property": "magnetic ground state among collinear orders", "method": {"name": "r²SCAN+rVV10", "program": "dft", "known_error": "On compounds of Ce, Yb and the actinides in our tests, it told rightly whether a magnet has a net moment or is an antiferromagnet in 29 of 41, and gave moments to 30 of 43 that have no magnetic order."}, "notes": ["The moments are spins alone, and a site's is that within a sphere whose radius is about 0.4 of its atom's shortest bond.", "A label such as Br2 counts that element's sites, in the structure's order.", "The values with spin–orbit coupling rest on a further run, with no atom moved and the spins started along c. All the others leave it out. A small change in an actinide's spin doesn't show that the coupling matters little.", "A partly filled 5f shell has several states in r²SCAN, and a calculation can end in one that is up to 0.1 eV per atom above the lowest, with another gap and another ranking of the magnetic orders.", "The moments on plutonium are the spins alone, without the orbital moment, which opposes the spin and is usually as large or larger. The real moments on plutonium, and their order, may be quite different, or they may vanish.", "r²SCAN puts the filled 5f levels of plutonium too high and the empty ones too low, so the real gap may be much wider than r²SCAN's, as it was by 1.5 to 2 eV in our tests of three dioxides."], "caution": "Some of these results are doubtful; see the notes after them.", "structure": {"cell": {"a": 6.653, "b": 8.778, "c": 6.84, "beta": 91.88}, "sites": [["Na", "2i", 0, 0.2411, 0], ["Sr", "1g", 0.5, 0, 0.5], ["Pu", "1h", 0.5, 0.5, 0.5], ["Br", "2m", 0.2422, 0, 0.1465], ["Br", "2n", 0.2526, 0.5, 0.1699], ["Br", "4o", 0.2556, 0.2763, 0.6508]], "relaxed_in": "r²SCAN+rVV10", "starting_structure": "a calculated one from the Alexandria database"}, "values": {"magnetic_order": "antiferromagnetic", "kind_of_order_is_decided_in_this_method": false, "net_moment_μB_per_formula_unit": 0.0, "site_moments_μB": {"Pu": [4.03, -4.03], "Br2": [0.05, -0.05], "Br3": [0.03, -0.03]}, "with_spin_orbit": {"sizes_of_spin_moments_μB": {"Pu": 3.83}}, "without_it_on_the_same_k_points": {"sizes_of_spin_moments_μB": {"Pu": 4.03}}, "list_of_orders": [{"order": "parallel spins", "energy_meV_per_magnetic_atom": 0}, {"order": "spins opposed in all of the Pu–Pu pairs at 6.53 Å, all at 6.91 Å and none at 8.89 Å", "energy_meV_per_magnetic_atom": 0.2}, {"order": "spins opposed in all of the Pu–Pu pairs at 6.53 Å, none at 6.91 Å and none at 8.89 Å", "energy_meV_per_magnetic_atom": 0.2}, {"order": "spins opposed in none of the Pu–Pu pairs at 6.53 Å, all at 6.91 Å and none at 8.89 Å", "energy_meV_per_magnetic_atom": 0.5}, {"order": "the ground state's order (spins opposed in none of the Pu–Pu pairs at 6.53 Å, none at 6.91 Å and all at 8.89 Å)", "energy_meV_per_magnetic_atom": 3.1}]}, "ground_state": {"method": "r²SCAN+rVV10", "program": "dft", "energy_above_hull_meV_per_atom": 51}, "notes_on_the_results": {"notes": ["By their coarse meshes of k-points, the list's energies can be several meV off.", "The magnetic order is undecided, since the orders that were compared may have ended in different structures or states. The values are for the one that ends lowest. Spins are parallel out to 6.84 Å, and opposed in all of the Pu–Pu pairs at 8.78 Å and in none at 9.38 Å. The spins form alternating (010) layers, 8.8 Å apart. With its spins parallel, the net moment is 4.00 μB per formula unit, which counts the spin outside the spheres too.", "This is the lowest state found from eight collinear starts. The list's distances and energies, per Pu, are from rougher runs with fewer k-points, on the structure relaxed from parallel spins. With the two compared states relaxed and with the full k-points, this state lies 17.7 meV per Pu below parallel spins. The list leaves out further states, from +3.1 up.", "This order ends lower than in the list, after a relaxation that strains the crystal by up to 2.0% and shifts atoms by up to 0.07 Å.", "The spins lie far apart for so large a coupling. So the final difference probably comes from a distortion or a state that only one of the orders reached."]}}